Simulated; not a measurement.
{"formula": "NaSi2O4(OH)·H2O", "space_group": "Fdd2", "property": "Bader charges", "method": {"name": "r²SCAN, with Bader's analysis of the density", "program": "our DFT code", "known_error": "In our tests on over 100 crystals, our DFT code's and VASP's mean charges of an element differed by 0.01 e in the median, and by about 0.3 e at most, in perchlorates, where our DFT code's match a calculation with all the electrons."}, "notes": ["Sites are numbered by element in the order of the structure's list, and are given only where an element's atoms differ by 0.05 e or more.", "A Bader charge is not an oxidation state: in a salt it's usually smaller, and in an alloy it also counts how the atoms share the space.", "Our own script averages the atoms' charges, and gives any maximum of the density on a bond between two like atoms of a non-metal or metalloid to those atoms.", "The remaining notes are on the crystal's structure and ground state.", "The gap in r²SCAN is typically 20 to 30% too narrow, by our tests."], "structure": {"cell": {"a": 15.942, "b": 18.212, "c": 7.116}, "sites": [["Na", "16b", 0.1104, 0.0119, 0], ["H", "16b", 0.0038, 0.38, 0.6067], ["H", "16b", 0.0158, 0.3866, 0.389], ["H", "16b", 0.0888, 0.4255, 0.171], ["Si", "16b", 0.0249, 0.1588, 0.5127], ["Si", "16b", 0.1038, 0.2734, 0.7589], ["O", "16b", 0.0086, 0.4153, 0.5056], ["O", "16b", 0.0147, 0.3139, 0.8097], ["O", "16b", 0.0431, 0.3536, 0.1706], ["O", "16b", 0.0785, 0.0862, 0.4553], ["O", "16b", 0.0919, 0.2246, 0.5683], ["O", "16b", 0.1196, 0.4745, 0.1869]], "relaxed_in": "r²SCAN", "starting_structure": "a measured one from the Crystallography Open Database"}, "values": {"mean_charges_e": {"Na": 0.9, "H": 0.64, "Si": 3.34, "O": -1.58}, "charges_of_unlike_sites_e": {"H1": 0.61, "H2": 0.63, "H3": 0.67, "O1": -1.28, "O2": -1.68, "O3": -1.59, "O4": -1.69, "O5": -1.69, "O6": -1.55}, "mean_basin_volumes_Å3": {"Na": 8.8, "H": 1.6, "Si": 2.8, "O": 18.2}}, "ground_state": {"method": "r²SCAN", "program": "our DFT code", "energy_above_hull_meV_per_atom": 0, "magnetic_order": "none"}, "run_times": {"this_property": ["Our DFT code, r²SCAN single point with Bader charges (48 atoms, 81 k-points): 58 s on 16 vCPUs (AMD EPYC)."]}}